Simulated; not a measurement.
{"formula": "C4H14F4N2O2V", "space_group": "P-1", "property": "orbital make-up of the electronic states", "method": {"name": "r²SCAN+rVV10, with Löwdin's projections of the states", "program": "our DFT code", "known_error": "In our tests on 61 crystals, our DFT code and VASP agreed within 0.05 eV on a centre and 1 point on a share nine times in ten, but another choice of orbitals often changes a share by 10 to 60% of itself, and typically moves a centre by 0.1 eV, or by 0.3 for an early metal's d and 0.7 for a metal's p."}, "notes": ["Our DFT code projects the states on free atoms' orbitals, made orthogonal by Löwdin's method, and our own script averages over energy, so counts and shares are approximate.", "A shell's centre is the mean energy of the middle 80% of its filled states, over all its element's atoms, and its marks are the means around their 10% and 90% points. Its count includes its share of the bonds, so a formally empty shell has one too.", "Energies are from the valence-band top, and states are counted down to −12 eV. A shell may have gaps between its marks, so its centre is a mean and needn't be a level. Weight in a distant band can pull a mark far out, and the centre too.", "The shares of the highest filled and the lowest empty state are means over any states that are degenerate with them. Those within 0.3 eV can differ, since a flatter band nearby can outweigh that state.", "The rest of the states lies in shells that aren't named, such as most elements' outer s, or in no orbital, as between the atoms. Most metals' empty p shells aren't projected on, so their neighbours' counts and shares take in part of that weight.", "The remaining notes are on the crystal's structure and ground state.", "Without a U, the gap in r²SCAN+rVV10 of a compound with moments on an open d shell can be several times too narrow.", "r²SCAN+rVV10 can choose the wrong magnetic order, or give one to a crystal that really has none."], "caution": "Some of these results are doubtful; see the notes after them.", "values": {"filled_shells": {"N 2p": {"electrons_per_atom": 3.1, "centre_eV": -8.31, "lower_mark_eV": -10.4, "upper_mark_eV": -4.7}, "H 1s": {"electrons_per_atom": 0.5, "centre_eV": -7.23, "lower_mark_eV": -10.1, "upper_mark_eV": -4.8}, "V 3d": {"electrons_per_atom": 2.9, "centre_eV": -3.77, "lower_mark_eV": -6.2, "upper_mark_eV": 0.0}, "C 2p": {"electrons_per_atom": 2.7, "centre_eV": -6.77, "lower_mark_eV": -9.5, "upper_mark_eV": -4.6}, "O 2p": {"electrons_per_atom": 4.8, "centre_eV": -4.66, "lower_mark_eV": -8.7, "upper_mark_eV": -3.2}, "F 2p": {"electrons_per_atom": 5.6, "centre_eV": -4.87, "lower_mark_eV": -6.3, "upper_mark_eV": -3.7}}, "shares_within_0.3_eV_of_the_valence_band_top_percent": {"V 3d": 82, "F 2p": 16, "the rest": 1}, "shares_within_0.3_eV_of_the_conduction_band_bottom_percent": {"V 3d": 71, "O 2p": 20, "F 2p": 5, "H 1s": 1, "the rest": 3}, "shares_of_the_highest_filled_state_percent": {"V 3d": 81, "F 2p": 16, "the rest": 1}, "shares_of_the_lowest_empty_state_percent": {"V 3d": 71, "O 2p": 17, "F 2p": 5, "H 1s": 3, "the rest": 3}, "other_spins_edge_below_the_valence_band_top_eV": 3.07, "other_spins_edge_above_the_conduction_band_bottom_eV": 0.7, "top_and_bottom_have_opposite_spins": false}, "structure": {"cell": {"a": 5.568, "b": 8.104, "c": 9.507, "alpha": 97.62, "beta": 99.17, "gamma": 103.74}, "sites": [["N", "2i", 0.0356, 0.2242, 0.4146], ["N", "2i", 0.072, 0.7467, 0.8853], ["H", "2i", 0.0177, 0.4688, 0.3719], ["H", "2i", 0.0495, 0.3711, 0.1109], ["H", "2i", 0.0572, 0.9932, 0.8482], ["H", "2i", 0.0875, 0.8937, 0.5832], ["H", "2i", 0.0795, 0.2845, 0.7955], ["H", "2i", 0.1416, 0.2762, 0.5174], ["H", "2i", 0.1811, 0.7986, 0.9894], ["H", "2i", 0.2086, 0.1243, 0.0923], ["H", "2i", 0.2441, 0.6466, 0.5636], ["H", "2i", 0.2718, 0.3891, 0.9371], ["H", "2i", 0.3094, 0.1044, 0.3566], ["H", "2i", 0.3534, 0.6339, 0.8268], ["H", "2i", 0.3506, 0.3234, 0.3304], ["H", "2i", 0.3836, 0.852, 0.8013], ["V", "2i", 0.4439, 0.7348, 0.2549], ["C", "2i", 0.0755, 0.1331, 0.1634], ["C", "2i", 0.1132, 0.6572, 0.6356], ["C", "2i", 0.2146, 0.1981, 0.3183], ["C", "2i", 0.2527, 0.725, 0.7895], ["O", "2i", 0.1966, 0.7352, 0.3252], ["O", "2i", 0.2316, 0.2846, 0.8645], ["F", "2i", 0.2821, 0.5417, 0.0939], ["F", "2i", 0.2982, 0.0815, 0.624], ["F", "2i", 0.4019, 0.8889, 0.1219], ["F", "2i", 0.4126, 0.4133, 0.6388]], "relaxed_in": "r²SCAN+rVV10", "starting_structure": "a measured one from the Crystallography Open Database"}, "ground_state": {"method": "r²SCAN+rVV10", "program": "our DFT code", "energy_above_hull_meV_per_atom": 85, "magnetic_order": "ferromagnetic", "kind_of_order_is_decided_in_this_method": false}, "notes_on_the_results": {"notes": ["What a shell has below the lowest energy that is counted, as in the 2s bands of N, O and F, is left out, so its count can be short. That limit may run through a band here, so the marks and centres of N 2p and H 1s may depend on it.", "The remaining notes are on the crystal's structure and ground state.", "Its volume ends 6% smaller than in the measured structure from which it began. The calculation leaves out thermal and zero-point expansion.", "The magnetic order is undecided, since the lowest states are too close to rank with confidence."]}, "run_times": {"this_property": ["Our DFT code, r²SCAN+rVV10 single point with density of states (54 atoms, 60 k-points, 462-point k-mesh for the density of states, spin-polarised): 4.5 min on 16 vCPUs (Intel Xeon)."]}}